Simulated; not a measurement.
{"formula": "HoPtIn", "space_group": "P-62m", "property": "optical response and colour of a metal", "method": {"name": "r²SCAN", "program": "our DFT code", "known_error": "In our tests on 21 metals, its reflectance near 633 nm missed the measured one by 4 percentage points in the median, but by 19 to 28 in copper, TiN and AuAl₂, and in an earlier test by 38 in VN."}, "notes": ["The spectrum is that of independent particles, without local fields or spin–orbit coupling. The free electrons' damping isn't calculated, but taken as 0.1 eV. The transitions between bands are smeared by 0.1 eV, and their lifetimes, which would smooth peaks and dips, are left out.", "A reflectance is a flat surface's at normal incidence, and the colour is that of its mirror reflection in daylight. They and ε are means over polarisations. The film is free-standing and has that mean ε, and the sunlight is AM1.5G. The sphere is far smaller than the wavelength, and a value for a range is a mean over photon energy. The dip is the lowest clear local minimum from 390 to 750 nm, and its place is only rough.", "The 4f electrons of Ho are held in the core, so every transition from or to them is missing.", "The lowest plasmon is taken as the first energy at which ε₁ rises through zero with an ε₂ under 2, or under 5 if that zero is sharp. The strongest peak of energy loss can lie far higher. Over 8 eV ε₁ often grazes zero, so the plasmon can be many eV wide, and another zero could have counted. Its energy hasn't been tested against measurement.", "The remaining notes are on the crystal's structure and ground state.", "Ho is calculated as trivalent, with its 4f electrons held in the core, so their moment and levels are left out. Its PAW file is pslibrary's, regenerated with an added f projector that was set by agreement with VASP.", "The ground state's values with spin–orbit coupling are our DFT code's without it, plus the changes that VASP finds in r²SCAN, since our DFT code can't add it with our PAW files that hold 4f electrons in the core."], "caution": "The crystal's structure or ground state is in some doubt; see the notes after the results.", "values": {"unscreened_plasma_energy_of_free_electrons_eV": 3.98, "least_unscreened_plasma_energy_over_polarisations_eV": 3.19, "polarisation_of_plasmon_and_onset": "along c", "lowest_plasmon_eV": 14.25, "interband_onset_eV": null, "reflectance_percent": {"450 nm": 50, "550 nm": 49, "633 nm": 48, "650 nm": 47}, "permittivity_at_633_nm": {"ε1": 4.7, "ε2": 18}, "dip_in_reflectance": {"wavelength_nm": 700, "reflectance_percent": 44}, "interband_ε2": {"0.5 eV": 36, "0.75 eV": 25, "1 eV": 23, "1.25 eV": 19, "1.5 eV": 19, "2 eV": 18, "3 eV": 12, "5 eV": 8.2}, "colour_CIELAB": {"L*": 75, "a*": -1, "b*": -1, "C*": 2}, "sunlight_absorbed_by_an_opaque_piece_percent": 46, "daylight_through_a_10_nm_film_percent": 25, "width_of_hyperbolic_range_eV": 0.0, "absorption_of_a_small_sphere_in_water_um2_per_um3": {"400 to 700 nm": 15, "700 to 1350 nm": 7.4}, "mean_interband_ε2_from_800_to_2500_nm": 23}, "structure": {"cell": {"a": 7.611, "c": 3.823}, "sites": [["Ho", "3f", 0.4059, 0, 0], ["Pt", "1a", 0, 0, 0], ["Pt", "2d", "1/3", "2/3", 0.5], ["In", "3g", 0.7389, 0, 0.5]], "relaxed_in": "r²SCAN", "starting_structure": "a calculated one from the Materials Project"}, "ground_state": {"method": "r²SCAN", "program": "our DFT code", "energy_above_hull_meV_per_atom": 0, "magnetic_order_without_4f_moments": "none"}, "notes_on_the_results": {"notes": ["The free electrons' plasma energy is 3.98 eV (3.2 across c and 5.2 along c). The plasmon is given for light polarised along c, where the crystal conducts best. That polarisation's ε₁ first rises through zero at 1.57 eV, but with an ε₂ of 9.9 that is too damped to count as a plasmon. The lowest zero that is sharp, or has little loss, is the plasmon at 14.25 eV.", "For light polarised along c, the ε₂ of the transitions between bands is already over 1 at 0.3 eV, the lowest energy that is looked at, so no onset is given. A clear window, in which it stays under 1 just above the plasmon, is looked for only where the plasmon lies under 5 eV.", "At 633 nm, depending on the polarisation, it reflects 50% across c and 45% along c, a contrast of 5 points.", "Between 0.5 and 5 eV, a small sphere of it in water absorbs with its most prominent peak at 1.64 eV, where its cross-section for each volume is 11 μm² per μm³ and ε is 1.9 + 9.5i for the polarisation that absorbs most. By 5 eV that cross-section has risen further, to 63. The sphere's plasmon needs ε₁ near −3.5 and a small ε₂.", "From 1.15 eV to 1.45 eV, ε₁ is negative for one polarisation and positive for another, and that is the widest of several such stretches. But to count as hyperbolic it has to be larger in size than ε₂ in both, and no such range is 0.05 eV wide. Within that stretch it comes nearest at 1.32 eV, where ε is 5.9 + 26i across c and −6.8 + 11i along c.", "The remaining notes are on the crystal's structure and ground state.", "Learned potentials relaxed some other structures of this formula and put them higher, and DFT didn't calculate them, so one may still be lower."]}, "run_times": {"this_property": ["Our DFT code, r²SCAN single point with independent-particle optics (9 atoms, 396 k-points, 85 empty bands): 52 min on 4 vCPUs (AMD EPYC)."]}}